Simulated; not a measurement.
{"formula": "MgGeN2", "space_group": "Pna2_1", "property": "spontaneous polarisation and its reversal", "method": {"name": "r²SCAN, by the Berry phase along a path from a relaxed non-polar structure, at 0 K", "program": "The DFT code, with our own scripts for that structure, the path, the branch and the barrier", "known_error": "In our tests on 22 ferroelectric phases, the polarisation at 0 K was typically 28% from the one measured at finite temperature and usually too high, by half or more in all five with barriers under 5 meV per atom. At worst it was 6.6 times the measured one in SrBi₂Ta₂O₉ and 3.5 times in Sn₂P₂S₆, or 1.9 and 2.3 times other published values, which we took up only after seeing those misses. No measurement tests the barrier or the field."}, "notes": ["The polarisation is the change from the reference, a non-polar structure halfway to the reversed crystal, on the one branch that the Berry phase follows over 7 points of a path from there to the crystal, which are interpolated and not relaxed. It is the charge that this route carries, and one that moves other atoms, or turns whole molecules, can give another size or the opposite sign.", "The reference was relaxed with its symmetry held, and is given with its own axes, origin and order of sites.", "The shifts of the crystal's sites run from the reference to the crystal, and are measured from the mean of the N atoms.", "The reference is the top of the path. Another route could be easier.", "The ideal field comes from the path's steepest slope of the energy against the polarisation, with the whole crystal turning over at once. Real crystals switch at far lower fields, by moving the walls between domains, if they don't break down first.", "The remaining notes are on the crystal's structure and ground state.", "The gap in r²SCAN is typically 20 to 30% too narrow, by our tests."], "values": {"spontaneous_polarisation_μC_per_cm2": 125, "switching_barrier_upper_bound_meV_per_atom": 196, "polar_well_depth_upper_bound_meV_per_atom": 196, "ideal_switching_field_upper_bound_MV_per_cm": 40.5, "its_components_along_the_axes_μC_per_cm2": {"c": 125}, "quanta_between_branches_μC_per_cm2": {"c": 44.1}, "shifts_along_the_polarisation_Å": {"Mg": 0.59, "Ge": 0.63, "N1": -0.1, "N2": 0.1}, "reference_band_gap_eV": 2.16, "reference_energy_above_the_crystal_meV_per_atom": 196, "reference_structure": {"space_group": "Pnma", "cell": {"a": 5.691, "b": 4.407, "c": 7.053}, "sites": [["Mg", "4c", 0.083, 0.25, 0.1224], ["Ge", "4c", 0.0744, 0.25, 0.6298], ["N", "4c", 0.4058, 0.25, 0.6418], ["N", "4c", 0.4429, 0.25, 0.1067]]}}, "structure": {"cell": {"a": 5.498, "b": 6.606, "c": 5.171}, "sites": [["Mg", "4a", 0.0849, 0.1234, 0], ["Ge", "4a", 0.0736, 0.6258, 0.0078], ["N", "4a", 0.0598, 0.6066, 0.3673], ["N", "4a", 0.1006, 0.1439, 0.406]], "relaxed_in": "r²SCAN", "starting_structure": "a calculated one from the Materials Project"}, "ground_state": {"method": "r²SCAN", "program": "dft", "energy_above_hull_meV_per_atom": 0, "magnetic_order": "none"}, "notes_on_the_results": {"notes": ["The path has a gap at every point that was calculated.", "Another reference, in space group I4_1/amd, lies 328 meV per atom above the crystal. Its unrelaxed path's barrier is 328 meV per atom. It gives the same polarisation.", "The remaining notes are on the crystal's structure and ground state.", "An estimate puts this formula's other structure higher. It rests on a stored DFT result in the DFT code's r²SCAN+rVV10, shifted by a fit to the scale of the DFT code's r²SCAN. Only the shift depends on a structure that a learned potential relaxed."]}, "run_times": {"this_property": ["The learned potential PET-OMat, screening of polarisation-switching paths (16 atoms, 2 paths): 17 s on 4 vCPUs (Intel Xeon).", "r²SCAN relaxation, 4 runs (16 atoms): from 8 s (48 k-points, 2 steps) to 1.9 min (54 k-points, 10 steps) on 4 vCPUs, summing to 3.4 min.", "r²SCAN single point, 3 runs: from 4 s (8 atoms, 600 k-points) to 13 s (16 atoms, 224 k-points) on 4 vCPUs (AMD EPYC), summing to 27 s.", "r²SCAN single point with band energies (16 atoms, 48 k-points, bands at 87 k-points): 7 s on 16 vCPUs (Intel Xeon).", "r²SCAN single point with band energies, 4 runs: from 2 s (8 atoms, 128 k-points, bands at 6 k-points) to 6 s (16 atoms, 48 k-points, bands at 4 k-points) on 4 vCPUs (AMD EPYC), summing to 16 s.", "r²SCAN single point with Berry-phase polarisation, 14 runs (16 atoms): from 24 s to 2.0 min (both of those: 320 k-points) on 4 vCPUs (AMD EPYC), summing to 19 min.", "Together these used 93 vCPU-minutes."]}}